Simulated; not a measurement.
{"formula": "YbPSe4", "space_group": "P-1", "property": "electric field gradients and quadrupole couplings", "method": {"name": "r²SCAN+rVV10", "program": "dft", "known_error": "In our tests on 74 crystals, none a known magnet or with a U, 83 quadrupole couplings lay typically 10% from the measured ones, but small ones can be far off, and in four salts with nearly degenerate d orbitals Fe's Mössbauer splittings were mostly 1.6 to 3 times too large."}, "notes": ["The gradients are for atoms at rest. Vzz is the tensor's principal value of largest size. A site's number counts its element's sites in the structure's order.", "Spin–orbit coupling is left out, which can move the gradients at and beside Yb. In our tests it moved some heavy elements' by next to nothing, and Bi's in Bi₂Se₃ by over half.", "The gradients are those of the magnetic state, whose order, uneven filling of the orbitals or slight distortion can give a site a gradient or an asymmetry that the structure's symmetry forbids. Where it makes a site's atoms differ, the largest is given.", "The remaining notes are on the crystal's structure and ground state.", "r²SCAN binds trivalent Yb too weakly, by about 0.6 eV for each Yb atom beyond its usual error, and divalent YbCl₂ by 0.4, in our tests against measurement. It also puts Yb's filled 4f levels too high, which narrows the gap of a compound of divalent Yb or closes it.", "r²SCAN+rVV10 can give a metal moments that are too large, or that the real one lacks, and can choose the wrong order."], "caution": "Some of these results are doubtful; see the notes after them.", "values": {"sites": {"Yb": {"Vzz_1e21_V_per_m2": null}, "P": {"Vzz_1e21_V_per_m2": -0.8, "asymmetry": 0.71, "Vzz_axis": "at 12° to its shortest bond (to Se)"}, "Se1": {"Vzz_1e21_V_per_m2": 42.5, "asymmetry": 0.06}, "Se2": {"Vzz_1e21_V_per_m2": 44.0, "asymmetry": 0.06}, "Se3": {"Vzz_1e21_V_per_m2": 43.0, "asymmetry": 0.04}, "Se4": {"Vzz_1e21_V_per_m2": 40.9, "asymmetry": 0.38}}}, "structure": {"cell": {"a": 6.683, "b": 6.807, "c": 6.992, "alpha": 82.72, "beta": 88.1, "gamma": 83.07}, "sites": [["Yb", "2i", 0.2131, 0.2002, 0.0665], ["P", "2i", 0.2953, 0.768, 0.7956], ["Se", "2i", 0.0819, 0.0427, 0.7328], ["Se", "2i", 0.1037, 0.5345, 0.753], ["Se", "2i", 0.3888, 0.755, 0.1001], ["Se", "2i", 0.438, 0.2398, 0.3951]], "relaxed_in": "r²SCAN+rVV10", "starting_structure": "a guess, made by putting other elements into another crystal's structure, and relaxing or resizing it with learned potentials"}, "ground_state": {"method": "r²SCAN+rVV10", "program": "dft", "energy_above_hull_meV_per_atom": 14, "magnetic_order": "antiferromagnetic"}, "notes_on_the_results": {"notes": ["In 10²¹ V/m², Vzz comes out as −6.21 (asymmetry 0.85) at Yb. That isn't given as a value, since the f shell may be partly filled, and this calculation can't be relied on for which of its orbitals are filled.", "By Löwdin's projections, P's p orbital along the axis of Vzz holds 0.99 electrons, and the two across it 0.98 each on average. These counts move charge from anions to cations, so they compare only between sites with like neighbours, and to about 0.03 electron. In our tests an imbalance of under 0.2 electron followed the gradient poorly.", "At Se1, Se2, Se3 and Se4, a coarser mesh of k-points may change the gradient by up to a quarter, or by 0.04 × 10²¹ V/m² where it is small.", "Where the asymmetry is near 1, Vzz's sign and axis say little.", "The remaining notes are on the crystal's structure and ground state.", "With an open 4f shell on Yb, the crystal may really have a gap: in our tests r²SCAN left none in NaYbS₂, to which HSE06 gave 2.2 eV."]}, "run_times": {"this_property": ["r²SCAN+rVV10 single point with electric field gradients (24 atoms, 320 k-points, spin-polarised): 17 min on 32 vCPUs (Intel Xeon).", "r²SCAN+rVV10 single point with electric field gradients (24 atoms, 144 k-points, spin-polarised): 9.6 min on 16 vCPUs (Intel Xeon).", "r²SCAN+rVV10 single point (24 atoms, 160 k-points, spin-polarised): 13 min on 16 vCPUs (Intel Xeon).", "Together these used 15 vCPU-hours."]}}